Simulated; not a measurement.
{"formula": "Ca3Zn8Ga3", "space_group": "Immm", "property": "orbital make-up of the electronic states", "method": {"name": "r²SCAN, with Löwdin's projections of the states", "program": "our DFT code", "known_error": "In our tests on 61 crystals, our DFT code and VASP agreed within 0.05 eV on a centre and 1 point on a share nine times in ten, but another choice of orbitals often changes a share by 10 to 60% of itself, and typically moves a centre by 0.1 eV, or by 0.3 for an early metal's d and 0.7 for a metal's p."}, "notes": ["Our DFT code projects the states on free atoms' orbitals, made orthogonal by Löwdin's method, and our own script averages over energy, so counts and shares are approximate.", "A shell's centre is the mean energy of the middle 80% of its filled states, over all its element's atoms, and its marks are the means around their 10% and 90% points. Its count includes its share of the bonds, so a formally empty shell has one too.", "In our tests against measurement (in arXiv:1505.05245 and arXiv:2007.11150), r²SCAN put the d states of Zn and Cd 1.6 to 3.2 eV too high.", "Energies are from the Fermi level, and states are counted down to −17 eV. A shell may have gaps between its marks, so its centre is a mean and needn't be a level. Weight in a distant band can pull a mark far out, and the centre too.", "Densities of states are of both spins, and are converged to about 5%, except beside narrow peaks and in dips. Those at the Fermi level are averaged over about 0.1 eV, so beside a steep edge they take in its tail.", "The empty d shell of Ca is projected on for the shares, and not for the counts.", "The d shell of Ca is wide enough to take in part of the neighbours' states, so its weight at the Fermi level can be too high."], "caution": "Some of these results are doubtful; see the notes after them.", "values": {"filled_shells": {"Zn 3d": {"electrons_per_atom": 10.0, "centre_eV": -7.62, "lower_mark_eV": -8.0, "upper_mark_eV": -7.2}, "Ga 4s": {"electrons_per_atom": 1.5, "centre_eV": -6.32, "lower_mark_eV": -9.5, "upper_mark_eV": -2.1}, "Ga 4p": {"electrons_per_atom": 3.1, "centre_eV": -3.07, "lower_mark_eV": -7.5, "upper_mark_eV": -0.7}}, "states_at_the_fermi_level_per_eV_per_atom": 0.34, "mean_states_per_eV_per_atom_in_ranges_from_the_fermi_level": {"−1.5 to 0 eV": 0.36, "−0.3 to 0 eV": 0.31, "0 to 0.3 eV": 0.4, "0 to 1.5 eV": 0.36}, "shares_at_the_fermi_level_percent": {"Ca 3d": 34, "Ga 4p": 21, "Ga 4s": 3, "Zn 3d": 1, "the rest": 41}, "states_at_the_fermi_level_per_eV_per_atom_of_its_element": {"Ca 3d": 0.54, "Zn 3d": 0.007, "Ga 4s": 0.05, "Ga 4p": 0.33}}, "structure": {"cell": {"a": 4.271, "b": 9.508, "c": 12.71}, "sites": [["Ca", "2a", 0, 0, 0], ["Ca", "4i", 0, 0, 0.3079], ["Zn", "8l", 0, 0.2781, 0.1342], ["Zn", "8l", 0, 0.3644, 0.3316], ["Ga", "2d", 0.5, 0, 0.5], ["Ga", "4h", 0, 0.2169, 0.5]], "relaxed_in": "r²SCAN", "starting_structure": "a calculated one from the Alexandria database"}, "ground_state": {"method": "r²SCAN", "program": "our DFT code", "energy_above_hull_meV_per_atom": 59, "magnetic_order": "none"}, "notes_on_the_results": {"notes": ["Within 1.5 eV of the Fermi level the density of states, per eV and atom and averaged over about 0.1 eV, is highest (0.44) at −0.90 eV. Within 1.5 eV of the Fermi level it is lowest (0.30) at +0.65 eV.", "The rest of the states lies in shells that aren't named, such as most elements' outer s, or in no orbital, as between the atoms. At the Fermi level it is so large that the named shells are a poor description. Most metals' empty p shells aren't projected on, so their neighbours' counts and shares take in part of that weight."]}, "run_times": {"this_property": ["Our DFT code, r²SCAN single point with density of states, 2 runs (14 atoms, 9×9×9 k-mesh, 17×17×17 k-mesh for the density of states): 1.7 to 1.9 min each on 16 vCPUs (AMD EPYC).", "Of these, the runs added for the analysis of the shells (methods run: r²SCAN) used 30 vCPU-minutes.", "Of these, the runs added for the analysis of the Fermi level (methods run: r²SCAN) used 28 vCPU-minutes.", "A calculation may also rest on runs that weren't added for it."]}}